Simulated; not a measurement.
{"formula": "Sr3GaP3", "space_group": "Cmce", "property": "lattice thermal conductivity", "of": {"temperature_K": 300}, "method": {"name": "the phonons' Boltzmann equation with three-phonon, four-phonon and isotope scattering, and wave-like tunnelling between branches, on forces from r²SCAN+rVV10", "program": "The DFT code, phono3py 4.13 and FourPhonon 1.3, with our own scripts for the force constants", "known_error": "In our test of r²SCAN near 300 K on 44 crystals that are bonded in three dimensions, it lay typically 13% above single crystals' measured values and 50% above polycrystals', and one in ten was off by a factor of 2."}, "notes": ["The conductivity is a mean over directions, for the perfect lattice as it is at 0 K, whether or not that survives to this temperature.", "The force constants were fitted to the forces in 50 randomly displaced supercells, with Born charges found by perturbation theory with r²SCAN.", "The strongest bonds set the cubic forces' share, which says little of a loosely held atom.", "The carriers' medians are weighted by the heat that each mode carries, and that of the free path needn't be the product of the other two. These medians follow whichever modes still carry the heat, so more scattering can raise them.", "Branches are counted from the lowest at each wavevector.", "The phonons' mesh has 210 wavevectors, and a listed mode's share of the heat is that of all its equivalent wavevectors together. The modes nearest Γ also stand for the longer waves that the mesh misses, so their shares, and those of the lowest frequencies, depend on the mesh.", "Tunnelling between branches is in the conductivity, and is left out of the shares of the heat and of the medians.", "An element's sites are numbered in the order in which the structure lists them.", "Wavevectors q are in the reciprocal axes of the conventional cell."], "caution": "The crystal's structure or ground state is in some doubt; see the notes after the results.", "structure": {"cell": {"a": 18.733, "b": 6.382, "c": 12.385}, "sites": [["Sr", "8f", 0, 0.1781, 0.1492], ["Sr", "16g", 0.1764, 0.1901, 0.8692], ["Ga", "8d", 0.4138, 0, 0], ["P", "8f", 0, 0.2042, 0.3983], ["P", "16g", 0.1588, 0.2044, 0.6199]], "relaxed_in": "r²SCAN+rVV10", "starting_structure": "a measured one from the Crystallography Open Database"}, "values": {"conductivity_W_per_m_K": 2.6, "conductivity_by_axis_W_per_m_K": {"a": 2.3, "b": 2.6, "c": 2.8}, "isotopically_pure_conductivity_W_per_m_K": 2.6, "conductivity_in_100_nm_grains_W_per_m_K": 1.6, "conductivity_by_axis_within_one_100_nm_grain_W_per_m_K": {"a": 1.4, "b": 1.6, "c": 1.6}, "frequency_below_which_heat_is_carried_in_100_nm_grains_cm-1": {"50%": 46, "90%": 106}, "percent_of_heat_by_the_lowest_three_branches_in_100_nm_grains": 63, "lattice_thermal_diffusivity_mm2_per_s": 1.8, "isochoric_heat_capacity_MJ_per_m3_K": 1.47, "heat_carriers": {"median_free_path_nm": 56, "median_speed_km_per_s": 2.5, "median_lifetime_ps": 19, "percent_of_heat_capacity_that_carries_half_the_heat": 0.41}, "frequency_below_which_heat_is_carried_cm-1": {"50%": 38, "90%": 77}, "percent_of_heat_by_frequency_cm-1": {"0 to 20": 16, "20 to 40": 37, "40 to 60": 29, "60 to 80": 9, "80 to 100": 3, "100 to 120": 2, "over 120": 5}, "percent_of_heat_by_branch": {"1": 28, "2": 26, "3": 22, "4": 4, "5": 6, "6": 2, "7 to 84": 12}, "modes_that_carry_the_most_heat": [{"branch": 2, "at": "q = (0, 0, 1/5)", "equivalent_wavevectors": 2, "frequency_cm-1": 15, "speed_km_per_s": 2.8, "lifetime_ps": 210, "percent_of_heat": 5.5}, {"branch": 3, "at": "q = (0, 1/7, 1/5)", "equivalent_wavevectors": 4, "frequency_cm-1": 45, "speed_km_per_s": 4.7, "lifetime_ps": 27, "percent_of_heat": 4.7}, {"branch": 2, "at": "q = (0, 1/7, 0)", "equivalent_wavevectors": 2, "frequency_cm-1": 21, "speed_km_per_s": 2.8, "lifetime_ps": 100, "percent_of_heat": 4.0}, {"branch": 1, "at": "q = (0, 0, 1/5)", "equivalent_wavevectors": 2, "frequency_cm-1": 14, "speed_km_per_s": 2.5, "lifetime_ps": 170, "percent_of_heat": 3.5}, {"branch": 3, "at": "q = (1/3, 0, 1/5)", "equivalent_wavevectors": 4, "frequency_cm-1": 38, "speed_km_per_s": 4.5, "lifetime_ps": 24, "percent_of_heat": 3.2}, {"branch": 1, "at": "q = (1/3, 1/7, 0)", "equivalent_wavevectors": 4, "frequency_cm-1": 26, "speed_km_per_s": 2.7, "lifetime_ps": 55, "percent_of_heat": 3.1}, {"branch": 1, "at": "q = (1/3, 0, 0)", "equivalent_wavevectors": 2, "frequency_cm-1": 15, "speed_km_per_s": 2.5, "lifetime_ps": 130, "percent_of_heat": 3.1}, {"branch": 1, "at": "q = (1/3, 0, 1/5)", "equivalent_wavevectors": 4, "frequency_cm-1": 22, "speed_km_per_s": 2.7, "lifetime_ps": 57, "percent_of_heat": 2.7}], "heat_capacity_weighted_anharmonic_linewidth_percent_of_frequency": 2.1, "cubic_forces_at_classical_thermal_displacements_percent_of_harmonic": 19, "four_phonon_percent_of_heat_carrying_phonons_scattering": 5, "tunnelling_percent_of_conductivity": 9}, "ground_state": {"method": "r²SCAN+rVV10", "program": "dft", "energy_above_hull_meV_per_atom": 0, "magnetic_order": "none"}, "notes_on_the_results": {"notes": ["The conductivity would be 5% higher without four-phonon scattering, and unchanged in the relaxation-time approximation.", "Our own correction for the longest sound waves, which phono3py's mesh samples poorly, gives 17% of the conductivity.", "The grains' walls are taken to scatter every phonon. The conductivity in grains includes 0.23 W/(m K) of tunnelling, which was calculated again with the walls' scattering added to the modes' widths. The values by axis within one grain include tunnelling.", "Tunnelling isn't calculated again for the mean values without four-phonon scattering and with one isotope of each element, but is held at 0.23 W/(m K).", "By the fitted force constants, the lowest optical mode at Γ is 51 cm⁻¹, moving the atoms mostly along a, with 62% of its kinetic energy on Sr (37% on Sr2 and 25% on Sr1), 21% on P (15% on P2) and 17% on Ga; and the lowest mode of the waves that double the cell, at q = (0, 0, 1/2), is 32 cm⁻¹, moving the atoms mostly along a, with 64% of its kinetic energy on Sr (42% on Sr2 and 22% on Sr1), 20% on P (14% on P2) and 16% on Ga. Under 40 cm⁻¹ the fit can be off by tens of cm⁻¹, and can hide a weak instability. A mode can be low because its atoms are heavy, so these shares needn't show which atom is held most loosely.", "A separate calculation of its harmonic spectrum, by frozen waves, found no imaginary mode at its own wavevectors.", "The remaining notes are on the crystal's structure and ground state.", "Learned potentials relaxed some other structures of this formula and put them higher, and DFT didn't calculate them, so one may still be lower.", "At its size, the gap in r²SCAN+rVV10 is typically 20 to 40% too narrow, by our tests, and can be under half the real one."]}, "run_times": {"this_property": ["Drawing of randomly displaced supercells: 3 s on 4 vCPUs (Intel Xeon).", "r²SCAN+rVV10 single point, 54 runs: from 14 s (84 atoms, 3 k-points) to 85 s (140 atoms, 2×2×2 k-mesh) on 16 vCPUs, summing to 27 min.", "r²SCAN DFPT permittivity and Born charges with their ground state (28 atoms, 45 k-points, further k-points of its own for the field's response): 3.0 min on 16 vCPUs (AMD EPYC).", "phono3py and FourPhonon, phonon Boltzmann transport with three-phonon scattering and randomly sampled four-phonon processes, after a fit of force constants to given forces (28 atoms, 210 three-phonon q-points): 3.9 min on 16 vCPUs (AMD EPYC).", "Together these used 9.0 vCPU-hours."]}}